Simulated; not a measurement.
{"formula": "FeRh2Ir", "space_group": "I-4m2", "property": "magnetic ground state among collinear orders", "method": {"name": "r²SCAN", "program": "dft", "known_error": "On metals of V to Ni other than oxides and halides in our tests, it told rightly whether a magnet has a net moment or is an antiferromagnet in 82 of 96, made strong magnets' net moments 14% too large on average, and gave moments to 13 of 22 that have no magnetic order. Its competing phases and elements may have used any of our builds. Put on one zero, their energies agreed within 0.13 meV per atom in nine of ten, but about one magnetic run in fifty ended in another state."}, "notes": ["The moments are spins alone, and a site's is that within a sphere whose radius is about 0.4 of its atom's shortest bond.", "A label such as Rh1 counts that element's sites, in the structure's order.", "The values with spin–orbit coupling rest on a further run, with no atom moved and the spins started along c. All the others leave it out.", "r²SCAN puts the magnetic metals Cr, Fe and Co too low in energy beside many of their compounds, so one that has been made can seem unstable, most of all where that element is among its competing phases.", "Plain r²SCAN's moments in the antiferromagnetic metals that we tested were about right where the measured ones are large, but 1 to 2 μB too high where those are about 2 μB or less. Plain r²SCAN also gives moments, small or large, to many metals that have no magnetic order."], "caution": "Some of these results are doubtful; see the notes after them.", "values": {"magnetic_order": "antiferromagnetic", "kind_of_order_is_decided_in_this_method": true, "net_moment_μB_per_formula_unit": 0.0, "site_moments_μB": {"Fe": [3.26, -3.26], "Rh1": [0.22, -0.22, 0.02, -0.02], "Rh2": [0.24, -0.24, 0.08, -0.08], "Ir": [0.17, -0.17, 0.06, -0.06]}, "with_spin_orbit": {"sizes_of_spin_moments_μB": {"Fe": 3.25, "Rh": {"from": 0.01, "to": 0.24}, "Ir": {"from": 0.05, "to": 0.16}}}, "without_it_on_the_same_k_points": {"sizes_of_spin_moments_μB": {"Fe": 3.26, "Rh": {"from": 0.02, "to": 0.24}, "Ir": {"from": 0.06, "to": 0.16}}}, "list_of_orders": [{"order": "the ground state's order (spins opposed in 1/4 of the Fe–Fe pairs at 3.80 Å and 1/4 at 4.62 Å)", "energy_meV_per_magnetic_atom": -30}, {"order": "parallel spins", "energy_meV_per_magnetic_atom": 0}, {"order": "spins opposed in half of the Fe–Fe pairs at 3.80 Å and half at 4.62 Å", "energy_meV_per_magnetic_atom": 18.6}, {"order": "spins opposed in none of the Fe–Fe pairs at 3.80 Å and all at 4.62 Å", "energy_meV_per_magnetic_atom": 28}, {"order": "spins opposed in all of the Fe–Fe pairs at 3.80 Å and half at 4.62 Å", "energy_meV_per_magnetic_atom": 67}]}, "structure": {"cell": {"a": 3.799, "c": 7.507}, "sites": [["Fe", "2a", 0, 0, 0], ["Rh", "2b", 0, 0, 0.5], ["Rh", "2c", 0, 0.5, 0.25], ["Ir", "2d", 0, 0.5, 0.75]], "relaxed_in": "r²SCAN", "starting_structure": "a calculated one from the Alexandria database"}, "ground_state": {"method": "r²SCAN", "program": "dft", "energy_above_hull_meV_per_atom": 35}, "notes_on_the_results": {"notes": ["By their coarse meshes of k-points, the list's energies can be several meV off.", "Spins are opposed in 1/4 of the Fe–Fe pairs at 3.80 Å and in 1/4 at 4.62 Å. The spins form (101) layers 3.4 Å apart, two up and two down.", "This is the lowest state found from eight collinear starts. The list's distances and energies, per Fe, are from rougher runs with fewer k-points, on the structure relaxed from parallel spins. With the two compared states relaxed and with the full k-points, this state lies 23 meV per Fe below parallel spins. The list leaves out further states, from +29 up.", "By our own fit to the orders' energies, the couplings compete. So a non-collinear order, which this search leaves out, is likely to be lower."]}}